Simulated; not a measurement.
{"formula": "Rb3V2Cl9", "space_group": "P6_3/mmc", "property": "Bader charges", "method": {"name": "r²SCAN+U+rVV10 (U = 1 eV on V), with Bader's analysis of the density", "program": "our DFT code", "known_error": "In our tests on over 100 crystals, our DFT code's and VASP's mean charges of an element differed by 0.01 e in the median, and by about 0.3 e at most, in perchlorates, where our DFT code's match a calculation with all the electrons."}, "notes": ["A Bader charge is not an oxidation state: in a salt it's usually smaller, and in an alloy it also counts how the atoms share the space.", "Our own script averages the atoms' charges, and gives any maximum of the density on a bond between two like atoms of a non-metal or metalloid to those atoms.", "The remaining notes are on the crystal's structure and ground state.", "In our tests on five chlorides and bromides, the gap in r²SCAN with a U was up to 1.5 eV too narrow.", "r²SCAN+U+rVV10 can choose the wrong magnetic order, or give one to a crystal that really has none."], "caution": "The crystal's structure or ground state is in some doubt; see the notes after the results.", "structure": {"cell": {"a": 6.968, "c": 17.472}, "sites": [["Rb", "2b", 0, 0, 0.25], ["Rb", "4f", "1/3", "2/3", 0.0755], ["V", "4f", "1/3", "2/3", 0.6564], ["Cl", "6h", 0.51, 0.02, 0.25], ["Cl", "12k", 0.1705, 0.341, 0.5883]], "relaxed_in": "r²SCAN+U+rVV10 (U = 1 eV on V)", "starting_structure": "a guess, made by putting other elements into another crystal's structure, and relaxing or resizing it with learned potentials"}, "values": {"mean_charges_e": {"Rb": 0.88, "V": 1.76, "Cl": -0.68}, "mean_basin_volumes_Å3": {"Rb": 27.2, "V": 9.3, "Cl": 29.7}}, "ground_state": {"method": "r²SCAN+U+rVV10", "program": "our DFT code", "energy_above_hull_meV_per_atom": 0, "magnetic_order": "ferromagnetic", "kind_of_order_is_decided_in_this_method": false}, "notes_on_the_results": {"notes": ["The remaining notes are on the crystal's structure and ground state.", "The magnetic order is undecided, since the lowest states are too close to rank with confidence.", "The gap depends on the order: in r²SCAN+U+rVV10 and on the same k-points, another state, with opposed spins and no net moment, has a gap that is 0.20 eV wider."]}, "run_times": {"this_property": ["Our DFT code, r²SCAN+U+rVV10 single point with Bader charges (28 atoms, 108 k-points, spin-polarised): 39 s on 16 vCPUs (AMD EPYC)."]}}